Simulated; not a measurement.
{"formula": "Ba2NdIrO6", "space_group": "Fm-3m", "property": "Mössbauer parameters", "of": {"nucleus": "193Ir"}, "method": {"name": "r²SCAN", "program": "our DFT code", "known_error": "In our tests its isomer shifts missed 7 measured ones by 0.12 mm/s on average, of a range of 2.5, but none was in an alloy."}, "notes": ["The parameters are for atoms at rest. They are calculated with harder PAW data than usual. Velocities are for the γ ray of 73 keV.", "The hyperfine field rests on the calculated magnetic order, leaves out its orbital and dipolar parts, which can be as large, and isn't given as a value. It has hardly been tested at this nucleus, and may be several times off.", "The values leave out spin–orbit coupling.", "The remaining notes are on the crystal's structure and ground state.", "Nd is calculated as trivalent, with its 4f electrons held in the core, so their moment and levels are left out. Its PAW file is pslibrary's, regenerated with an added f projector that was set by agreement with VASP.", "Without a U, r²SCAN can turn an insulating oxide or halide with moments into a metal.", "The ground state's values with spin–orbit coupling are our DFT code's without it, plus the changes that VASP finds in r²SCAN, since our DFT code can't add it with our PAW files that hold 4f electrons in the core.", "The magnetic orders were compared without spin–orbit coupling, which is strong on Ir, and can change which is lowest.", "r²SCAN can give a metal moments that are too large, or that the real one lacks, and can choose the wrong order."], "caution": "The crystal's structure or ground state is in some doubt; see the notes after the results.", "structure": {"cell": {"a": 8.52}, "sites": [["Ba", "8c", 0.25, 0.25, 0.25], ["Nd", "4a", 0, 0, 0], ["Ir", "4b", 0.5, 0.5, 0.5], ["O", "24e", 0.2701, 0, 0]], "relaxed_in": "r²SCAN", "starting_structure": "a calculated one from the Materials Project"}, "values": {"sites": {"Ir": {"isomer_shift_mm_per_s": 0.07, "quadrupole_splitting_mm_per_s": 0, "contact_hyperfine_field_T": null}}}, "ground_state": {"method": "r²SCAN", "program": "our DFT code", "energy_above_hull_meV_per_atom": 0, "magnetic_order_without_4f_moments": "ferromagnetic"}, "notes_on_the_results": {"notes": ["At Ir the calculation gives a contact hyperfine field of −65.9 T, counted as positive along the crystal's net spin moment.", "By Löwdin's projections, Ir's d orbitals hold 6.73 electrons. These counts move charge from anions to cations, so they compare only between sites with like neighbours, and to about 0.03 electron.", "The isomer shift is against Ir metal, from the density at the nucleus by a straight line that is fitted to the measured shifts of 7 sites. So few sites make the known error itself unsure, and five of them are complex ions, which we calculated in salts of our own choice. Any hyperfine field from the 4f moments of Nd is left out.", "The remaining notes are on the crystal's structure and ground state.", "The Ir ions lie on a symmetry axis and, by a rough count from the net moment, may have their d level partly filled. Uniform strains that split it led to no clearly lower state, but no run started from a Jahn–Teller distortion that alternates from ion to ion. So r²SCAN could have missed a gap that needs such a distortion, or an order of the orbitals or charges.", "By the formula's charges, its Ir has four 5d electrons, and in an octahedron spin–orbit coupling usually leaves such an ion with no moment (J = 0). So the real crystal may well have no moments on Ir, and no order of them. In our tests K₂OsBr₆ and Ba₂YIrO₆ kept their moments even with the coupling, though both are really non-magnetic (Warzanowski et al., doi:10.1103/PhysRevB.108.125120, 2023; and Hammerath et al., arXiv:1707.06027, 2017)."]}, "run_times": {"this_property": ["Our DFT code, r²SCAN single point with electric field gradients, 2 runs (10 atoms, spin-polarised, 800 eV cutoff): 23 s (11×11×11 k-mesh) and 34 s (14×14×14 k-mesh) on 16 vCPUs.", "Our DFT code, r²SCAN single point (10 atoms, 8×8×8 k-mesh, spin-polarised): 21 s on 4 vCPUs (AMD EPYC).", "Together these used 17 vCPU-minutes."]}}